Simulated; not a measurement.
{"property": "XPS core-level shifts at a defect", "host": "Hf₀.₅Zr₀.₅O₂ in hafnia's polar orthorhombic form, with Hf and Zr in alternate (001) planes", "formula": "HfZrO4", "space_group": "Pc", "defect": "Sr on a site of Hf next to a vacancy of O", "symbol": "Sr_Hf–v_O(0)", "charge": 0, "series": ["Core-level shifts of Sr in Hf₀.₅Zr₀.₅O₂ in hafnia's polar orthorhombic form, with Hf and Zr in alternate (001) planes", "Core-level shifts of the host's atoms around a guest on a site of Hf next to a vacancy of O in Hf₀.₅Zr₀.₅O₂ in hafnia's polar orthorhombic form, with Hf and Zr in alternate (001) planes"], "method": "Every value is calculated by DFT, and not measured, in the plane-wave PAW program VASP 6.6.1. The cell has 144 sites, on a lattice from r²SCAN in our DFT code, with one mean-value k-point, a cutoff of 410 eV and the PAW files Hf_sv_GW, O, Sr_sv and Zr_sv. The start is the lowest state of this charge in an earlier search of many sites, shapes and spins, in r²SCAN and HSE06. Its relaxation is in the meta-GGA r²SCAN, as a closed shell. That state's bonds, charges and core levels are used to choose at most three atoms, within 5.5 Å of the defect. On that structure, r²SCAN, the screened hybrid HSE06 and the GGA PBEsol give each one's binding energy as the difference of two total energies (ΔSCF), without and with a whole core hole. Its electron leaves the cell, the valence electrons relax, and the atoms and the other core electrons are held. The hole has no spin, and there is no spin–orbit coupling. Such an energy holds a constant of the PAW file, so only its shift is given, from a reference in the same supercell. Our own code aligns each cell with the perfect one by its far atoms' core levels, and takes out the potential of a charged defect's images, as Kumagai and Oba's point charges (Phys. Rev. B 89, 195205) in the crystal's calculated static permittivity. Bader charges are from critic2, with the smooth valence density summed in the whole density's basins, so they can differ from all-electron ones. The warm-ups start from neutral atoms' density, which in a charged cell draws a harmless warning from VASP's mixer (BRMIX).", "definitions": "A positive shift is to a higher binding energy. It's that between two peaks of one sample, with one Fermi level, in the limit of few defects. A defect that moves the Fermi level also moves all the peaks together, which isn't counted. A charged defect's own potential is counted, with no screening by free carriers or by a nearby defect of the other sign. The initial-state part is from the Kohn–Sham core level in the ground state, and the screening part is the rest, which is negative where the electrons screen the hole better than at the reference. The final state is the one that an SCF with a closed shell reached, and there are no satellites, widths or intensities. Few atoms lie beside a dilute defect, so a shift doesn't show that its peak could be seen. A small v is a vacancy.", "lab_check": "This method missed its lab check, whose mark was a mean miss of 25%. On 36 shifts of a host's atom with one or two known bonds changed, r²SCAN's mean miss was 0.63 eV, or 56% of the measured shifts' mean size (59% in HSE06 and 52% in PBEsol). Of the 34 that were measured at 0.3 eV or more, it gave 33 the right sign and 1 almost no shift, but it gave the smaller shift of Si–H in silicon the wrong sign. All are lines of O, C, Si, Ge or As, so no metal's line was checked, and none was measured at a lone defect in a bulk crystal. They are of the same bond at a surface, at an interface or in a film, where its strain, screening and charge differ. Our shift was too large in 13 of the 14 where our defect was charged (mostly O–H), and too small in 15 of the 22 where it was neutral. On 6 shifts between two forms of a guest, mostly in heavily doped or implanted samples, r²SCAN's mean miss was 2.55 eV (89%), with every sign right. Most of that miss is from two shifts in SiO₂ between forms of opposite charge, which it made about 2.5 times too large.", "known_error": "In our tests in r²SCAN, a cell about twice as large moved 35 shifts at 16 charged defects by a mean 0.02 eV (1.5% of their mean size) and at most 0.08, and 12 shifts at 6 neutral ones by a mean 0.04 eV (6%) and at most 0.15, at a deep defect in silicon. A cutoff of 600 eV with harder PAW files for the light elements moved 20 shifts by a mean 0.01 eV (0.7%). Like atoms' core levels in the perfect cells differ by up to 0.04 eV, and mostly by under 0.01, so a shift of under 0.1 eV means little. Searching 61 defects again, with three times the random moves, found a lower state at 7 of their 183 stable charges (4%).", "lines": [{"line": "Sr 3d", "atom": "Sr1", "which": "the defect's own Sr", "neighbours_in_r²SCAN": "7 O at 2.32 to 2.81 Å", "Bader_charge_in_r²SCAN_e": 1.59, "against": "the line of Sr_Hf(-2) in the same crystal", "shift_eV": {"r²SCAN": 1.37, "HSE06": 1.41, "PBEsol": 1.28}, "agreement_between_methods": "The three methods agree on the sign. They span 0.13 eV, or 10% of their mean size.", "parts_in_r²SCAN_eV": {"initial_state": 1.36, "screening": 0.01}, "alignment_and_images_included_in_r²SCAN_eV": 0.24, "reference_sites_in_r²SCAN": [{"neighbours": "8 O at 2.26 to 3.09 Å", "Bader_charge_e": 1.58}]}, {"line": "O 1s", "atom": "O9", "which": "the O whose bonds the defect changes most, or one of several such, which is on or near a site of its own, 2.5 Å from the nearest part of the defect", "neighbours_in_r²SCAN": "2 Zr at 2.09 to 2.21 Å, 1 Hf at 2.12 Å and 1 Sr at 2.51 Å", "Bader_charge_in_r²SCAN_e": -1.34, "against": "the line of O on the same kind of site in the perfect crystal", "shift_eV": {"r²SCAN": -0.58, "HSE06": -0.62, "PBEsol": -0.55}, "shift_from_the_mean_line_of_all_its_sites_eV": {"r²SCAN": -0.35, "HSE06": -0.37, "PBEsol": -0.32}, "agreement_between_methods": "The three methods agree on the sign. They span 0.07 eV, or 12% of their mean size.", "parts_in_r²SCAN_eV": {"initial_state": -0.56, "screening": -0.02}, "alignment_and_images_included_in_r²SCAN_eV": -0.08, "reference_sites_in_r²SCAN": [{"share": 0.25, "neighbours": "2 Hf at 2.12 to 2.24 Å and 2 Zr at 2.15 to 2.26 Å", "Bader_charge_e": -1.34, "shift_from_the_mean_eV": 0.21}, {"is_this_atom's": true, "share": 0.25, "neighbours": "2 Hf at 2.13 to 2.25 Å and 2 Zr at 2.13 to 2.26 Å", "Bader_charge_e": -1.34, "shift_from_the_mean_eV": 0.23}, {"share": 0.25, "neighbours": "2 Hf at 2.04 to 2.13 Å and 1 Zr at 2.17 Å", "Bader_charge_e": -1.32, "shift_from_the_mean_eV": -0.22}, {"share": 0.25, "neighbours": "2 Zr at 2.04 to 2.16 Å and 1 Hf at 2.13 Å", "Bader_charge_e": -1.32, "shift_from_the_mean_eV": -0.22}]}, {"line": "Zr 3d", "atom": "Zr6", "which": "the Zr whose bonds the defect changes most, or one of several such, which is on or near a site of its own, 2.4 Å from the nearest part of the defect", "neighbours_in_r²SCAN": "6 O at 2.01 to 2.18 Å", "Bader_charge_in_r²SCAN_e": 2.61, "against": "the line of Zr in the perfect crystal", "shift_eV": {"r²SCAN": 0.02, "HSE06": 0.05, "PBEsol": 0.02}, "agreement_between_methods": "The three methods agree that it's within 0.1 eV of zero. They span 0.03 eV.", "parts_in_r²SCAN_eV": {"initial_state": 0.03, "screening": -0.01}, "alignment_and_images_included_in_r²SCAN_eV": -0.08, "reference_sites_in_r²SCAN": [{"neighbours": "7 O at 2.04 to 2.26 Å", "Bader_charge_e": 2.67}]}], "structure_in_r²SCAN": {"shape": "One Sr lies on a 7-fold site of Hf, with 7 O at 2.32 to 2.81 Å. A 3-fold site of O is empty, 1.80 Å from the Sr. The empty site of O is of kind 3 of 4, which has 2 Hf at 2.04 to 2.13 Å and 1 Zr at 2.17 Å in the perfect crystal.", "largest_force_eV_per_Å": 0.03, "triplet_above_the_closed_shell_at_this_structure_and_k_point_eV": 4.14, "nearest_and_most_shifted_atoms": {"columns": "atom, x, y and z (Å from the defect's middle), Bader charge (e), and initial-state shift (eV; Hf 4f, O 1s, Sr 3d and Zr 3d) from its own site in the perfect crystal, or for one of the defect's own atoms from its reference", "rows": ["Sr1 0.360 -0.742 0.357 +1.59 +1.36", "O2 -1.032 2.746 -0.879 -1.37 +0.48", "O3 -0.996 -2.051 1.710 -1.32 -0.43", "O4 2.345 0.201 -0.496 -1.32 -0.41", "Hf5 -2.308 1.830 0.465 +2.59 +0.01", "Zr6 0.270 1.851 -2.379 +2.61 +0.03", "O7 1.107 0.104 2.497 -1.30 -0.44", "O8 -1.172 -2.052 -1.004 -1.33 -0.30", "O9 1.695 -2.408 -0.969 -1.34 -0.56", "O10 1.796 -2.345 1.696 -1.32 -0.38", "O11 -2.838 0.082 -0.387 -1.34 +0.21", "O12 -1.450 0.677 1.975 -1.36 +0.31", "O13 -1.528 0.766 -2.885 -1.33 +0.00", "O14 1.532 2.732 -0.934 -1.35 +0.12", "O15 1.010 0.044 -2.865 -1.32 +0.09", "O16 -0.928 3.149 1.618 -1.36 +0.05", "O17 1.792 2.751 -3.513 -1.33 +0.32", "Zr18 -2.443 4.121 -2.144 +2.67 +0.34"]}, "references": {"Sr_Hf(-2)": "One Sr lies on a 7-fold site of Hf, with 8 O at 2.26 to 3.09 Å."}, "primitive_cell_Å": ["0.0000 5.0511 0.0000", "-0.0077 0.0000 5.0781", "5.2654 0.0000 -0.0080"], "supercell_matrix": [[-2, 1, -1], [1, -2, -1], [-1, -2, 1]], "nearest_image_Å": 12.5}, "run_times": ["r²SCAN relaxation in VASP, with core levels and a triplet's single point, 2 runs (143 to 144 atoms): 1,385 to 1,728 s each on 16 vCPUs (AMD EPYC, Intel Xeon).", "r²SCAN relaxation of the perfect cell in VASP, with core levels (144 atoms): 748 s on 16 vCPUs (AMD EPYC).", "r²SCAN single point in VASP, and its Bader charges in critic2, 3 runs (143 to 144 atoms): 196 to 297 s each on 16 vCPUs (AMD EPYC).", "r²SCAN single points without a core hole and with each, in VASP, from a semilocal warm-up, 4 runs (143 to 144 atoms): 310 to 1,186 s each on 16 vCPUs (AMD EPYC, Intel Xeon).", "HSE06 single point without a core hole, in VASP, from a semilocal warm-up, 3 runs (143 to 144 atoms): 1,276 to 1,652 s each on 16 vCPUs (AMD EPYC, Intel Xeon).", "HSE06 single point with a core hole, in VASP, from a semilocal warm-up, 9 runs (143 to 144 atoms): 953 to 1,778 s each on 16 vCPUs (AMD EPYC, Intel Xeon).", "PBEsol single points without a core hole and with each, in VASP, from a semilocal warm-up, 4 runs (143 to 144 atoms): 391 to 843 s each on 16 vCPUs (AMD EPYC).", "PBEsol single point without a core hole, in VASP, from a semilocal warm-up (144 atoms): 122 s on 16 vCPUs (AMD EPYC)."]}